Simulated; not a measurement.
{"material": "amorphous Ta₀.₈La₀.₂O₂.₃ on 4H-SiC", "family": "amorphous insulators on GaN and silicon carbide", "design": {"channel": "4H-SiC", "host": "Ta", "guest": "La", "share": 0.2, "nitrogen": 0}, "what": "one periodic stack of amorphous Ta₀.₈La₀.₂O₂.₃ and 4H-SiC(0001), with two interfaces", "formula": "La6Ta24C120H24O81Si120", "method": "Quenched from the melt with the learned potential PET-MAD, and partly relaxed in r²SCAN with the channel's inner planes held. The barriers use this stack's line-up, HSE06 edges for the channel, and dielectric-dependent PBE0 edges for the vibrating glass. The channel is two mirrored halves, whose backs are capped with hydrogen and face each other across a gap.", "check_against_measurements": {"summary": "Barriers for holes were compared with 18 photoemission values from three groups, mostly of simple oxides on GaN. A change of insulator within one group's values was 0.63 eV off, against 1.03 eV for predicting no change, but among the metal oxides alone it was hardly better than predicting no change. Barriers for electrons failed the same check (1.6 eV off, no better than no change), and oxynitrides, the interface's own dipole and the other properties are unchecked.", "properties": {"barrier for holes": {"bar": "missed, with an error in a change of 0.63 eV, where 0.5 was allowed and predicting no change gives 1.03", "least_change_taken_as_resolved": "0.65 eV"}}, "failed": {"barrier for electrons": "an error in a change of 1.63 eV, against a bar of 0.50 and 1.60 for predicting no change"}}, "known_limit": "Against 12 measured cases on GaN and SiC, ten of this method's conduction edges were within about 0.8 eV, as often high as low. MgO's was about 3 eV too low, and that of an oxide of Al and Ti 1.5 eV too high. So a change in the barrier for electrons between insulators was no better than predicting none.", "caveats": ["By our own rule, a cell is partly crystallised if its cations' strongest Bragg peak is over half a perfect crystal's. Glassy ones have 0.15 to 0.4 of it, and some lie between.", "The hybrid's gaps of these glasses can miss those of real films by about 2 eV either way. Silica's is 9.9 eV against a measured 8.9 (Afanas'ev and Stesmans, 2000), and MgO's barriers on GaN are 2.3 eV for holes and 0.1 for electrons, against a measured 1.2 and 2.8 (Supardan and colleagues, 2019)."], "quench_ps": 13.8, "partly_crystallised": false, "strongest_bragg_peak_of_the_cations": 0.261, "barriers_ev": {"electrons": -0.36, "holes": 2.912}, "r2scan_gap_at_one_k_point_ev": 1.611, "largest_force_left_ev_angstrom": 0.13, "structure_from_learned_potential": {"lattice_angstrom": [[9.228, 5.328, 0.0], [-9.228, 5.328, 0.0], [0.0, 0.0, 46.301]], "sites_fractional": [["Si", 0.0, 0.5007, 0.591], ["Si", 0.1644, 0.8321, 0.5924], ["Si", 0.9978, 0.0004, 0.5911], ["Si", 0.1642, 0.3332, 0.5907], ["Si", 0.3349, 0.6713, 0.5921], ["Si", 0.3296, 0.1677, 0.5932], ["Si", 0.5016, 0.5027, 0.5942], ["Si", 0.6696, 0.8353, 0.5921], ["Si", 0.5012, 0.9999, 0.5921], ["Si", 0.6663, 0.3334, 0.5931], ["Si", 0.8358, 0.666, 0.5931], ["Si", 0.8353, 0.1666, 0.5921], ["C", 0.1673, 0.6683, 0.578], ["C", 0.3323, 0.0011, 0.58], ["C", 0.1659, 0.1669, 0.5779], ["C", 0.3335, 0.5018, 0.5796], ["C", 0.5016, 0.8347, 0.5781], ["C", 0.4977, 0.333, 0.5799], ["C", 0.6689, 0.6665, 0.579], ["C", 0.8341, 0.0009, 0.5777], ["C", 0.6667, 0.1667, 0.5787], ["C", 0.8325, 0.4997, 0.5784], ["C", 0.9998, 0.8338, 0.5787], ["C", 0.9999, 0.3347, 0.5779], ["Si", 0.1669, 0.6671, 0.5375], ["Si", 0.3331, 0.0004, 0.5381], ["Si", 0.1668, 0.1667, 0.5374], ["Si", 0.3337, 0.5006, 0.5381], ["Si", 0.5004, 0.8337, 0.5376], ["Si", 0.4994, 0.3333, 0.5384], ["Si", 0.6672, 0.6663, 0.5382], ["Si", 0.8332, 1.0, 0.5374], ["Si", 0.6666, 0.1665, 0.5379], ["Si", 0.8327, 0.4999, 0.5377], ["Si", 0.9995, 0.8331, 0.5377], ["Si", 0.9998, 0.3335, 0.5373], ["C", 0.1667, 0.5, 0.524], ["C", 0.3333, 0.8333, 0.524], ["C", 0.1667, 1.0, 0.524], ["C", 0.3333, 0.3333, 0.524], ["C", 0.5, 0.6667, 0.524], ["C", 0.5, 0.1667, 0.524], ["C", 0.6667, 0.5, 0.524], ["C", 0.8333, 0.8333, 0.524], ["C", 0.6667, 1.0, 0.524], ["C", 0.8333, 0.3333, 0.524], ["C", 0.0, 0.6667, 0.524], ["C", 0.0, 0.1667, 0.524], ["Si", 0.1667, 0.5, 0.4831], ["Si", 0.3333, 0.8333, 0.4831], ["Si", 0.1667, 1.0, 0.4831], ["Si", 0.3333, 0.3333, 0.4831], ["Si", 0.5, 0.6667, 0.4831], ["Si", 0.5, 0.1667, 0.4831], ["Si", 0.6667, 0.5, 0.4831], ["Si", 0.8333, 0.8333, 0.4831], ["Si", 0.6667, 1.0, 0.4831], ["Si", 0.8333, 0.3333, 0.4831], ["Si", 0.0, 0.6667, 0.4831], ["Si", 0.0, 0.1667, 0.4831], ["C", 0.1667, 0.6667, 0.4695], ["C", 0.3333, 0.0, 0.4695], ["C", 0.1667, 0.1667, 0.4695], ["C", 0.3333, 0.5, 0.4695], ["C", 0.5, 0.8333, 0.4695], ["C", 0.5, 0.3333, 0.4695], ["C", 0.6667, 0.6667, 0.4695], ["C", 0.8333, 0.0, 0.4695], ["C", 0.6667, 0.1667, 0.4695], ["C", 0.8333, 0.5, 0.4695], ["C", 0.0, 0.8333, 0.4695], ["C", 0.0, 0.3333, 0.4695], ["Si", 0.1667, 0.6667, 0.4287], ["Si", 0.3333, 0.0, 0.4287], ["Si", 0.1667, 0.1667, 0.4287], ["Si", 0.3333, 0.5, 0.4287], ["Si", 0.5, 0.8333, 0.4287], ["Si", 0.5, 0.3333, 0.4287], ["Si", 0.6667, 0.6667, 0.4287], ["Si", 0.8333, 0.0, 0.4287], ["Si", 0.6667, 0.1667, 0.4287], ["Si", 0.8333, 0.5, 0.4287], ["Si", 0.0, 0.8333, 0.4287], ["Si", 0.0, 0.3333, 0.4287], ["C", 1.0, 0.5, 0.4153], ["C", 0.1667, 0.8333, 0.4153], ["C", 0.0, 0.0, 0.4153], ["C", 0.1667, 0.3333, 0.4153], ["C", 0.3333, 0.6667, 0.4153], ["C", 0.3333, 0.1667, 0.4153], ["C", 0.5, 0.5, 0.4153], ["C", 0.6667, 0.8333, 0.4153], ["C", 0.5, 1.0, 0.4153], ["C", 0.6667, 0.3333, 0.4153], ["C", 0.8333, 0.6667, 0.4153], ["C", 0.8333, 0.1667, 0.4153], ["Si", 1.0, 0.5, 0.3744], ["Si", 0.1667, 0.8333, 0.3744], ["Si", 0.0, 0.0, 0.3744], ["Si", 0.1667, 0.3333, 0.3744], ["Si", 0.3333, 0.6667, 0.3744], ["Si", 0.3333, 0.1667, 0.3744], ["Si", 0.5, 0.5, 0.3744], ["Si", 0.6667, 0.8333, 0.3744], ["Si", 0.5, 1.0, 0.3744], ["Si", 0.6667, 0.3333, 0.3744], ["Si", 0.8333, 0.6667, 0.3744], ["Si", 0.8333, 0.1667, 0.3744], ["C", 0.1667, 0.6667, 0.3607], ["C", 0.3333, 0.0, 0.3607], ["C", 0.1667, 0.1667, 0.3607], ["C", 0.3333, 0.5, 0.3607], ["C", 0.5, 0.8333, 0.3607], ["C", 0.5, 0.3333, 0.3607], ["C", 0.6667, 0.6667, 0.3607], ["C", 0.8333, 0.0, 0.3607], ["C", 0.6667, 0.1667, 0.3607], ["C", 0.8333, 0.5, 0.3607], ["C", 0.0, 0.8333, 0.3607], ["C", 0.0, 0.3333, 0.3607], ["H", 0.1667, 0.6667, 0.3376], ["H", 0.3333, 0.0, 0.3376], ["H", 0.1667, 0.1667, 0.3376], ["H", 0.3333, 0.5, 0.3376], ["H", 0.5, 0.8333, 0.3376], ["H", 0.5, 0.3333, 0.3376], ["H", 0.6667, 0.6667, 0.3376], ["H", 0.8333, 0.0, 0.3376], ["H", 0.6667, 0.1667, 0.3376], ["H", 0.8333, 0.5, 0.3376], ["H", 0.0, 0.8333, 0.3376], ["H", 0.0, 0.3333, 0.3376], ["Si", 0.9991, 0.5026, 0.0025], ["Si", 0.1659, 0.8326, 0.0017], ["Si", 0.0062, 0.0042, 0.9973], ["Si", 0.1625, 0.3341, 0.0014], ["Si", 0.3308, 0.6683, 0.9995], ["Si", 0.3328, 0.1689, 0.0006], ["Si", 0.4984, 0.502, 0.999], ["Si", 0.6656, 0.8349, 0.997], ["Si", 0.4954, 0.9987, 0.998], ["Si", 0.6693, 0.3389, 0.9987], ["Si", 0.8316, 0.6681, 0.0003], ["Si", 0.8343, 0.1705, 0.0003], ["C", 0.1666, 0.6671, 0.0149], ["C", 0.3333, 0.0018, 0.0138], ["C", 0.1661, 0.1684, 0.0137], ["C", 0.3315, 0.5016, 0.0132], ["C", 0.4997, 0.8348, 0.0126], ["C", 0.5014, 0.3358, 0.0128], ["C", 0.6654, 0.6695, 0.0129], ["C", 0.8357, 0.0017, 0.0113], ["C", 0.6642, 0.1674, 0.0119], ["C", 0.8323, 0.5025, 0.0144], ["C", 0.9991, 0.836, 0.0129], ["C", 0.9973, 0.3345, 0.0152], ["Si", 0.1671, 0.6667, 0.055], ["Si", 0.3339, 0.0004, 0.0543], ["Si", 0.1661, 0.1665, 0.0543], ["Si", 0.3333, 0.5007, 0.0541], ["Si", 0.5002, 0.8336, 0.0536], ["Si", 0.5006, 0.334, 0.0539], ["Si", 0.6662, 0.6674, 0.0538], ["Si", 0.8339, 0.9998, 0.0533], ["Si", 0.6658, 0.1666, 0.0536], ["Si", 0.8327, 0.5003, 0.0547], ["Si", 0.9995, 0.8342, 0.054], ["Si", 0.9994, 0.3332, 0.0551], ["C", 0.1667, 0.5, 0.0679], ["C", 0.3333, 0.8333, 0.0679], ["C", 0.1667, 1.0, 0.0679], ["C", 0.3333, 0.3333, 0.0679], ["C", 0.5, 0.6667, 0.0679], ["C", 0.5, 0.1667, 0.0679], ["C", 0.6667, 0.5, 0.0679], ["C", 0.8333, 0.8333, 0.0679], ["C", 0.6667, 1.0, 0.0679], ["C", 0.8333, 0.3333, 0.0679], ["C", 0.0, 0.6667, 0.0679], ["C", 0.0, 0.1667, 0.0679], ["Si", 0.1667, 0.5, 0.1088], ["Si", 0.3333, 0.8333, 0.1088], ["Si", 0.1667, 1.0, 0.1088], ["Si", 0.3333, 0.3333, 0.1088], ["Si", 0.5, 0.6667, 0.1088], ["Si", 0.5, 0.1667, 0.1088], ["Si", 0.6667, 0.5, 0.1088], ["Si", 0.8333, 0.8333, 0.1088], ["Si", 0.6667, 1.0, 0.1088], ["Si", 0.8333, 0.3333, 0.1088], ["Si", 0.0, 0.6667, 0.1088], ["Si", 0.0, 0.1667, 0.1088], ["C", 0.1667, 0.6667, 0.1224], ["C", 0.3333, 0.0, 0.1224], ["C", 0.1667, 0.1667, 0.1224], ["C", 0.3333, 0.5, 0.1224], ["C", 0.5, 0.8333, 0.1224], ["C", 0.5, 0.3333, 0.1224], ["C", 0.6667, 0.6667, 0.1224], ["C", 0.8333, 0.0, 0.1224], ["C", 0.6667, 0.1667, 0.1224], ["C", 0.8333, 0.5, 0.1224], ["C", 0.0, 0.8333, 0.1224], ["C", 0.0, 0.3333, 0.1224], ["Si", 0.1667, 0.6667, 0.1632], ["Si", 0.3333, 0.0, 0.1632], ["Si", 0.1667, 0.1667, 0.1632], ["Si", 0.3333, 0.5, 0.1632], ["Si", 0.5, 0.8333, 0.1632], ["Si", 0.5, 0.3333, 0.1632], ["Si", 0.6667, 0.6667, 0.1632], ["Si", 0.8333, 0.0, 0.1632], ["Si", 0.6667, 0.1667, 0.1632], ["Si", 0.8333, 0.5, 0.1632], ["Si", 0.0, 0.8333, 0.1632], ["Si", 0.0, 0.3333, 0.1632], ["C", 1.0, 0.5, 0.1766], ["C", 0.1667, 0.8333, 0.1766], ["C", 0.0, 0.0, 0.1766], ["C", 0.1667, 0.3333, 0.1766], ["C", 0.3333, 0.6667, 0.1766], ["C", 0.3333, 0.1667, 0.1766], ["C", 0.5, 0.5, 0.1766], ["C", 0.6667, 0.8333, 0.1766], ["C", 0.5, 1.0, 0.1766], ["C", 0.6667, 0.3333, 0.1766], ["C", 0.8333, 0.6667, 0.1766], ["C", 0.8333, 0.1667, 0.1766], ["Si", 1.0, 0.5, 0.2175], ["Si", 0.1667, 0.8333, 0.2175], ["Si", 0.0, 0.0, 0.2175], ["Si", 0.1667, 0.3333, 0.2175], ["Si", 0.3333, 0.6667, 0.2175], ["Si", 0.3333, 0.1667, 0.2175], ["Si", 0.5, 0.5, 0.2175], ["Si", 0.6667, 0.8333, 0.2175], ["Si", 0.5, 1.0, 0.2175], ["Si", 0.6667, 0.3333, 0.2175], ["Si", 0.8333, 0.6667, 0.2175], ["Si", 0.8333, 0.1667, 0.2175], ["C", 0.1667, 0.6667, 0.2311], ["C", 0.3333, 0.0, 0.2311], ["C", 0.1667, 0.1667, 0.2311], ["C", 0.3333, 0.5, 0.2311], ["C", 0.5, 0.8333, 0.2311], ["C", 0.5, 0.3333, 0.2311], ["C", 0.6667, 0.6667, 0.2311], ["C", 0.8333, 0.0, 0.2311], ["C", 0.6667, 0.1667, 0.2311], ["C", 0.8333, 0.5, 0.2311], ["C", 0.0, 0.8333, 0.2311], ["C", 0.0, 0.3333, 0.2311], ["H", 0.1667, 0.6667, 0.2543], ["H", 0.3333, 0.0, 0.2543], ["H", 0.1667, 0.1667, 0.2543], ["H", 0.3333, 0.5, 0.2543], ["H", 0.5, 0.8333, 0.2543], ["H", 0.5, 0.3333, 0.2543], ["H", 0.6667, 0.6667, 0.2543], ["H", 0.8333, 0.0, 0.2543], ["H", 0.6667, 0.1667, 0.2543], ["H", 0.8333, 0.5, 0.2543], ["H", 0.0, 0.8333, 0.2543], ["H", 0.0, 0.3333, 0.2543], ["O", 0.2516, 0.7168, 0.7688], ["O", 0.4546, 0.5733, 0.7106], ["Ta", 0.1389, 0.8335, 0.7612], ["Ta", 0.8302, 0.4975, 0.7092], ["O", 0.7493, 0.1591, 0.7884], ["Ta", 0.3784, 0.4509, 0.8387], ["O", 0.6315, 0.4652, 0.9108], ["O", 0.8869, 0.1387, 0.7351], ["O", 0.8115, 0.9377, 0.819], ["O", 0.6368, 0.2224, 0.8845], ["O", 0.3649, 0.1062, 0.8594], ["Ta", 0.1472, 0.1687, 0.6496], ["O", 0.9718, 0.4388, 0.7938], ["O", 0.8445, 0.1689, 0.6267], ["O", 0.2443, 0.9593, 0.919], ["O", 0.8642, 0.5389, 0.857], ["O", 0.6787, 0.8396, 0.6267], ["O", 0.1909, 0.7228, 0.675], ["O", 0.7066, 0.408, 0.8025], ["Ta", 0.2298, 0.9524, 0.8382], ["O", 0.703, 0.5717, 0.7663], ["O", 0.8417, 0.3892, 0.7457], ["O", 0.9167, 0.1698, 0.8533], ["O", 0.2991, 0.9609, 0.7386], ["O", 0.8453, 0.1891, 0.9644], ["La", 0.5028, 0.9655, 0.7766], ["O", 0.004, 0.5123, 0.6263], ["Ta", 0.9693, 0.0214, 0.7238], ["Ta", 0.0964, 0.3032, 0.8827], ["Ta", 0.5062, 0.2878, 0.8864], ["O", 0.6897, 0.3628, 0.9635], ["O", 0.3215, 0.165, 0.9656], ["O", 0.8568, 0.6687, 0.6288], ["Ta", 0.7906, 0.521, 0.9352], ["O", 0.9949, 0.4971, 0.967], ["O", 0.2237, 0.3159, 0.6809], ["O", 0.3976, 0.3213, 0.8092], ["Ta", 0.4774, 0.1263, 0.7165], ["Ta", 0.9984, 0.1095, 0.8246], ["O", 0.9097, 0.6791, 0.6847], ["O", 0.3008, 0.1649, 0.63], ["O", 0.5854, 0.0521, 0.7321], ["Ta", 0.3125, 0.5794, 0.7696], ["O", 0.1731, 0.6732, 0.9129], ["Ta", 0.0131, 0.6129, 0.8841], ["La", 0.6852, 0.0082, 0.9266], ["O", 0.533, 0.6509, 0.836], ["O", 0.4965, 0.9938, 0.6279], ["Ta", 0.0003, 0.3528, 0.9416], ["O", 0.1556, 0.8182, 0.6281], ["Ta", 0.6159, 0.6498, 0.7366], ["O", 0.9193, 0.2159, 0.91], ["O", 0.508, 0.5131, 0.629], ["O", 0.1487, 0.1827, 0.7346], ["Ta", 0.2988, 0.3594, 0.718], ["Ta", 0.2996, 0.8217, 0.9371], ["Ta", 0.5333, 0.3725, 0.7805], ["O", 0.0255, 0.2066, 0.7898], ["Ta", 0.0131, 0.6521, 0.6534], ["O", 0.0368, 0.4421, 0.8695], ["La", 0.4295, 0.5842, 0.9264], ["O", 0.3216, 0.6739, 0.9639], ["O", 0.1698, 0.4226, 0.9177], ["O", 0.764, 0.8351, 0.7254], ["O", 0.0275, 0.9188, 0.7509], ["O", 0.9818, 0.6495, 0.7419], ["O", 0.6634, 0.8409, 0.9619], ["O", 0.6814, 0.5512, 0.7112], ["O", 0.1534, 0.7829, 0.8595], ["O", 0.3153, 0.4677, 0.8757], ["O", 0.2692, 0.9428, 0.7981], ["La", 0.8001, 0.315, 0.8436], ["O", 0.8263, 0.6582, 0.9649], ["O", 0.8995, 0.442, 0.917], ["O", 0.5334, 0.9333, 0.8285], ["O", 0.4078, 0.2696, 0.7143], ["O", 0.5014, 0.2077, 0.7628], ["O", 0.29, 0.5104, 0.8069], ["O", 0.4805, 0.9859, 0.9625], ["O", 0.5131, 0.8168, 0.6758], ["O", 0.5134, 0.7277, 0.7633], ["O", 0.1053, 0.1395, 0.9017], ["O", 0.6831, 0.89, 0.8797], ["O", 0.921, 0.6826, 0.9092], ["O", 0.172, 0.8215, 0.9671], ["Ta", 0.6396, 0.8529, 0.842], ["Ta", 0.9059, 0.2651, 0.7665], ["O", 0.6678, 0.3299, 0.6279], ["O", 0.1832, 0.4388, 0.7436], ["O", 0.432, 0.4564, 0.7584], ["O", 0.5203, 0.409, 0.8562], ["O", 0.0784, 0.9879, 0.8334], ["Ta", 0.8797, 0.5411, 0.7791], ["La", 0.7064, 0.1947, 0.6584], ["La", 0.6489, 0.6836, 0.6604], ["O", 0.6625, 0.3011, 0.7028], ["O", 0.492, 0.5059, 0.9644], ["O", 0.1507, 0.3127, 0.6265], ["O", 0.4314, 0.0302, 0.6811], ["O", 0.916, 0.4541, 0.6787], ["Ta", 0.1952, 0.0915, 0.9328], ["O", 0.4559, 0.8228, 0.9165], ["O", 0.3669, 0.2542, 0.9141], ["O", 0.341, 0.6948, 0.6272], ["Ta", 0.3791, 0.8371, 0.6568], ["O", 0.176, 0.2673, 0.8442], ["O", 0.0182, 0.0395, 0.685], ["O", 0.0351, 0.015, 0.9616], ["O", 0.0035, 0.7195, 0.795], ["O", 0.0062, 0.0131, 0.627], ["O", 0.1384, 0.3299, 0.9665]]}, "structure_after_r2scan": {"lattice_angstrom": [[9.228, 5.328, 0.0], [-9.228, 5.328, 0.0], [0.0, 0.0, 46.301]], "sites_fractional": [["Si", 0.0009, 0.4999, 0.5907], ["Si", 0.1648, 0.8311, 0.592], ["Si", 0.9987, 0.9994, 0.5909], ["Si", 0.1653, 0.3322, 0.5907], ["Si", 0.3352, 0.6696, 0.5916], ["Si", 0.3314, 0.1665, 0.5924], ["Si", 0.5018, 0.5009, 0.5936], ["Si", 0.6701, 0.8333, 0.5921], ["Si", 0.5016, 0.9979, 0.5921], ["Si", 0.6665, 0.3329, 0.5926], ["Si", 0.8369, 0.6652, 0.5929], ["Si", 0.8359, 0.1653, 0.5919], ["C", 0.1677, 0.6672, 0.5779], ["C", 0.3332, 0.9997, 0.5799], ["C", 0.1668, 0.1662, 0.5777], ["C", 0.3338, 0.5006, 0.5795], ["C", 0.5024, 0.8335, 0.5781], ["C", 0.4985, 0.3323, 0.5795], ["C", 0.6695, 0.6653, 0.5791], ["C", 0.8343, 0.9996, 0.5778], ["C", 0.667, 0.1656, 0.5789], ["C", 0.8334, 0.499, 0.5784], ["C", 0.0003, 0.8332, 0.5786], ["C", 0.0009, 0.3338, 0.578], ["Si", 0.1669, 0.6668, 0.5374], ["Si", 0.3333, 0.0001, 0.538], ["Si", 0.1668, 0.1666, 0.5372], ["Si", 0.3336, 0.5002, 0.538], ["Si", 0.5007, 0.8335, 0.5376], ["Si", 0.4995, 0.333, 0.5381], ["Si", 0.6674, 0.6661, 0.5381], ["Si", 0.8332, 0.9997, 0.5374], ["Si", 0.6666, 0.1662, 0.5379], ["Si", 0.8329, 0.4998, 0.5377], ["Si", 0.9995, 0.833, 0.5376], ["Si", 0.0, 0.3334, 0.5373], ["C", 0.1667, 0.5, 0.524], ["C", 0.3333, 0.8333, 0.524], ["C", 0.1667, 1.0, 0.524], ["C", 0.3333, 0.3333, 0.524], ["C", 0.5, 0.6667, 0.524], ["C", 0.5, 0.1667, 0.524], ["C", 0.6667, 0.5, 0.524], ["C", 0.8333, 0.8333, 0.524], ["C", 0.6667, 1.0, 0.524], ["C", 0.8333, 0.3333, 0.524], ["C", 0.0, 0.6667, 0.524], ["C", 0.0, 0.1667, 0.524], ["Si", 0.1667, 0.5, 0.4831], ["Si", 0.3333, 0.8333, 0.4831], ["Si", 0.1667, 1.0, 0.4831], ["Si", 0.3333, 0.3333, 0.4831], ["Si", 0.5, 0.6667, 0.4831], ["Si", 0.5, 0.1667, 0.4831], ["Si", 0.6667, 0.5, 0.4831], ["Si", 0.8333, 0.8333, 0.4831], ["Si", 0.6667, 1.0, 0.4831], ["Si", 0.8333, 0.3333, 0.4831], ["Si", 0.0, 0.6667, 0.4831], ["Si", 0.0, 0.1667, 0.4831], ["C", 0.1667, 0.6667, 0.4695], ["C", 0.3333, 0.0, 0.4695], ["C", 0.1667, 0.1667, 0.4695], ["C", 0.3333, 0.5, 0.4695], ["C", 0.5, 0.8333, 0.4695], ["C", 0.5, 0.3333, 0.4695], ["C", 0.6667, 0.6667, 0.4695], ["C", 0.8333, 0.0, 0.4695], ["C", 0.6667, 0.1667, 0.4695], ["C", 0.8333, 0.5, 0.4695], ["C", 0.0, 0.8333, 0.4695], ["C", 0.0, 0.3333, 0.4695], ["Si", 0.1667, 0.6667, 0.4287], ["Si", 0.3333, 0.0, 0.4287], ["Si", 0.1667, 0.1667, 0.4287], ["Si", 0.3333, 0.5, 0.4287], ["Si", 0.5, 0.8333, 0.4287], ["Si", 0.5, 0.3333, 0.4287], ["Si", 0.6667, 0.6667, 0.4287], ["Si", 0.8333, 0.0, 0.4287], ["Si", 0.6667, 0.1667, 0.4287], ["Si", 0.8333, 0.5, 0.4287], ["Si", 0.0, 0.8333, 0.4287], ["Si", 0.0, 0.3333, 0.4287], ["C", 1.0, 0.5, 0.4153], ["C", 0.1667, 0.8333, 0.4153], ["C", 0.0, 0.0, 0.4153], ["C", 0.1667, 0.3333, 0.4153], ["C", 0.3333, 0.6667, 0.4153], ["C", 0.3333, 0.1667, 0.4153], ["C", 0.5, 0.5, 0.4153], ["C", 0.6667, 0.8333, 0.4153], ["C", 0.5, 1.0, 0.4153], ["C", 0.6667, 0.3333, 0.4153], ["C", 0.8333, 0.6667, 0.4153], ["C", 0.8333, 0.1667, 0.4153], ["Si", 1.0, 0.5, 0.3744], ["Si", 0.1667, 0.8333, 0.3744], ["Si", 0.0, 0.0, 0.3744], ["Si", 0.1667, 0.3333, 0.3744], ["Si", 0.3333, 0.6667, 0.3744], ["Si", 0.3333, 0.1667, 0.3744], ["Si", 0.5, 0.5, 0.3744], ["Si", 0.6667, 0.8333, 0.3744], ["Si", 0.5, 1.0, 0.3744], ["Si", 0.6667, 0.3333, 0.3744], ["Si", 0.8333, 0.6667, 0.3744], ["Si", 0.8333, 0.1667, 0.3744], ["C", 0.1667, 0.6667, 0.3607], ["C", 0.3333, 0.0, 0.3607], ["C", 0.1667, 0.1667, 0.3607], ["C", 0.3333, 0.5, 0.3607], ["C", 0.5, 0.8333, 0.3607], ["C", 0.5, 0.3333, 0.3607], ["C", 0.6667, 0.6667, 0.3607], ["C", 0.8333, 0.0, 0.3607], ["C", 0.6667, 0.1667, 0.3607], ["C", 0.8333, 0.5, 0.3607], ["C", 0.0, 0.8333, 0.3607], ["C", 0.0, 0.3333, 0.3607], ["H", 0.1667, 0.6667, 0.3376], ["H", 0.3333, 0.0, 0.3376], ["H", 0.1667, 0.1667, 0.3376], ["H", 0.3333, 0.5, 0.3376], ["H", 0.5, 0.8333, 0.3376], ["H", 0.5, 0.3333, 0.3376], ["H", 0.6667, 0.6667, 0.3376], ["H", 0.8333, 0.0, 0.3376], ["H", 0.6667, 0.1667, 0.3376], ["H", 0.8333, 0.5, 0.3376], ["H", 0.0, 0.8333, 0.3376], ["H", 0.0, 0.3333, 0.3376], ["Si", 0.9977, 0.5005, 0.0022], ["Si", 0.1652, 0.8309, 0.0019], ["Si", 0.0054, 0.0012, 0.9978], ["Si", 0.163, 0.3324, 0.002], ["Si", 0.3307, 0.6662, 0.0001], ["Si", 0.3323, 0.1669, 0.0007], ["Si", 0.4981, 0.5, 0.9991], ["Si", 0.6644, 0.8326, 0.9969], ["Si", 0.4945, 0.9967, 0.9982], ["Si", 0.6683, 0.3358, 0.9993], ["Si", 0.8317, 0.6664, 0.0005], ["Si", 0.8338, 0.1683, 0.0004], ["C", 0.1654, 0.6648, 0.0146], ["C", 0.3326, 0.0002, 0.0138], ["C", 0.166, 0.1667, 0.0138], ["C", 0.3318, 0.5, 0.0133], ["C", 0.4993, 0.8332, 0.0125], ["C", 0.5006, 0.3339, 0.0127], ["C", 0.6653, 0.6679, 0.0126], ["C", 0.8348, 0.9997, 0.0111], ["C", 0.6639, 0.1651, 0.0118], ["C", 0.8319, 0.5007, 0.0144], ["C", 0.9986, 0.8337, 0.0131], ["C", 0.9971, 0.3334, 0.0149], ["Si", 0.1666, 0.6661, 0.0549], ["Si", 0.3338, 0.0001, 0.0544], ["Si", 0.1661, 0.1661, 0.0544], ["Si", 0.3333, 0.5003, 0.0542], ["Si", 0.5001, 0.8333, 0.0537], ["Si", 0.5004, 0.3336, 0.0539], ["Si", 0.6662, 0.6672, 0.0537], ["Si", 0.8337, 0.9994, 0.0533], ["Si", 0.6656, 0.166, 0.0537], ["Si", 0.8327, 0.5, 0.0547], ["Si", 0.9994, 0.8337, 0.0542], ["Si", 0.9992, 0.3331, 0.055], ["C", 0.1667, 0.5, 0.0679], ["C", 0.3333, 0.8333, 0.0679], ["C", 0.1667, 1.0, 0.0679], ["C", 0.3333, 0.3333, 0.0679], ["C", 0.5, 0.6667, 0.0679], ["C", 0.5, 0.1667, 0.0679], ["C", 0.6667, 0.5, 0.0679], ["C", 0.8333, 0.8333, 0.0679], ["C", 0.6667, 1.0, 0.0679], ["C", 0.8333, 0.3333, 0.0679], ["C", 0.0, 0.6667, 0.0679], ["C", 0.0, 0.1667, 0.0679], ["Si", 0.1667, 0.5, 0.1088], ["Si", 0.3333, 0.8333, 0.1088], ["Si", 0.1667, 1.0, 0.1088], ["Si", 0.3333, 0.3333, 0.1088], ["Si", 0.5, 0.6667, 0.1088], ["Si", 0.5, 0.1667, 0.1088], ["Si", 0.6667, 0.5, 0.1088], ["Si", 0.8333, 0.8333, 0.1088], ["Si", 0.6667, 1.0, 0.1088], ["Si", 0.8333, 0.3333, 0.1088], ["Si", 0.0, 0.6667, 0.1088], ["Si", 0.0, 0.1667, 0.1088], ["C", 0.1667, 0.6667, 0.1224], ["C", 0.3333, 0.0, 0.1224], ["C", 0.1667, 0.1667, 0.1224], ["C", 0.3333, 0.5, 0.1224], ["C", 0.5, 0.8333, 0.1224], ["C", 0.5, 0.3333, 0.1224], ["C", 0.6667, 0.6667, 0.1224], ["C", 0.8333, 0.0, 0.1224], ["C", 0.6667, 0.1667, 0.1224], ["C", 0.8333, 0.5, 0.1224], ["C", 0.0, 0.8333, 0.1224], ["C", 0.0, 0.3333, 0.1224], ["Si", 0.1667, 0.6667, 0.1632], ["Si", 0.3333, 0.0, 0.1632], ["Si", 0.1667, 0.1667, 0.1632], ["Si", 0.3333, 0.5, 0.1632], ["Si", 0.5, 0.8333, 0.1632], ["Si", 0.5, 0.3333, 0.1632], ["Si", 0.6667, 0.6667, 0.1632], ["Si", 0.8333, 0.0, 0.1632], ["Si", 0.6667, 0.1667, 0.1632], ["Si", 0.8333, 0.5, 0.1632], ["Si", 0.0, 0.8333, 0.1632], ["Si", 0.0, 0.3333, 0.1632], ["C", 1.0, 0.5, 0.1766], ["C", 0.1667, 0.8333, 0.1766], ["C", 0.0, 0.0, 0.1766], ["C", 0.1667, 0.3333, 0.1766], ["C", 0.3333, 0.6667, 0.1766], ["C", 0.3333, 0.1667, 0.1766], ["C", 0.5, 0.5, 0.1766], ["C", 0.6667, 0.8333, 0.1766], ["C", 0.5, 1.0, 0.1766], ["C", 0.6667, 0.3333, 0.1766], ["C", 0.8333, 0.6667, 0.1766], ["C", 0.8333, 0.1667, 0.1766], ["Si", 1.0, 0.5, 0.2175], ["Si", 0.1667, 0.8333, 0.2175], ["Si", 0.0, 0.0, 0.2175], ["Si", 0.1667, 0.3333, 0.2175], ["Si", 0.3333, 0.6667, 0.2175], ["Si", 0.3333, 0.1667, 0.2175], ["Si", 0.5, 0.5, 0.2175], ["Si", 0.6667, 0.8333, 0.2175], ["Si", 0.5, 1.0, 0.2175], ["Si", 0.6667, 0.3333, 0.2175], ["Si", 0.8333, 0.6667, 0.2175], ["Si", 0.8333, 0.1667, 0.2175], ["C", 0.1667, 0.6667, 0.2311], ["C", 0.3333, 0.0, 0.2311], ["C", 0.1667, 0.1667, 0.2311], ["C", 0.3333, 0.5, 0.2311], ["C", 0.5, 0.8333, 0.2311], ["C", 0.5, 0.3333, 0.2311], ["C", 0.6667, 0.6667, 0.2311], ["C", 0.8333, 0.0, 0.2311], ["C", 0.6667, 0.1667, 0.2311], ["C", 0.8333, 0.5, 0.2311], ["C", 0.0, 0.8333, 0.2311], ["C", 0.0, 0.3333, 0.2311], ["H", 0.1667, 0.6667, 0.2543], ["H", 0.3333, 0.0, 0.2543], ["H", 0.1667, 0.1667, 0.2543], ["H", 0.3333, 0.5, 0.2543], ["H", 0.5, 0.8333, 0.2543], ["H", 0.5, 0.3333, 0.2543], ["H", 0.6667, 0.6667, 0.2543], ["H", 0.8333, 0.0, 0.2543], ["H", 0.6667, 0.1667, 0.2543], ["H", 0.8333, 0.5, 0.2543], ["H", 0.0, 0.8333, 0.2543], ["H", 0.0, 0.3333, 0.2543], ["O", 0.266, 0.6979, 0.769], ["O", 0.4679, 0.5591, 0.7113], ["Ta", 0.1549, 0.8183, 0.7616], ["Ta", 0.8473, 0.4915, 0.71], ["O", 0.7539, 0.1396, 0.79], ["Ta", 0.3917, 0.4349, 0.8402], ["O", 0.6448, 0.4502, 0.9118], ["O", 0.8972, 0.1175, 0.7369], ["O", 0.826, 0.9208, 0.8224], ["O", 0.647, 0.1982, 0.8872], ["O", 0.3873, 0.0897, 0.8587], ["Ta", 0.1531, 0.1657, 0.6488], ["O", 0.9818, 0.4176, 0.795], ["O", 0.8456, 0.1664, 0.6266], ["O", 0.2384, 0.9426, 0.9183], ["O", 0.8655, 0.5187, 0.8581], ["O", 0.6792, 0.8337, 0.6268], ["O", 0.1973, 0.7213, 0.6743], ["O", 0.721, 0.3948, 0.8036], ["Ta", 0.2484, 0.9376, 0.8384], ["O", 0.7191, 0.5521, 0.7657], ["O", 0.8571, 0.3743, 0.7472], ["O", 0.9304, 0.1571, 0.8549], ["O", 0.3167, 0.9441, 0.7393], ["O", 0.8461, 0.1857, 0.9642], ["La", 0.5127, 0.9405, 0.777], ["O", 0.0049, 0.5098, 0.6263], ["Ta", 0.9821, 0.0058, 0.7239], ["Ta", 0.1094, 0.2979, 0.8837], ["Ta", 0.5252, 0.2764, 0.8887], ["O", 0.69, 0.3555, 0.9638], ["O", 0.3227, 0.1615, 0.9655], ["O", 0.8584, 0.6663, 0.629], ["Ta", 0.8052, 0.515, 0.937], ["O", 0.9877, 0.4929, 0.9661], ["O", 0.2336, 0.3061, 0.6814], ["O", 0.412, 0.307, 0.8099], ["Ta", 0.4971, 0.1153, 0.718], ["Ta", 0.0127, 0.095, 0.8264], ["O", 0.9225, 0.6742, 0.6862], ["O", 0.3051, 0.1625, 0.6292], ["O", 0.6031, 0.0379, 0.7339], ["Ta", 0.3284, 0.5618, 0.7702], ["O", 0.1764, 0.6606, 0.9141], ["Ta", 0.02, 0.6025, 0.8844], ["La", 0.6853, 0.0086, 0.9265], ["O", 0.5481, 0.6333, 0.837], ["O", 0.4985, 0.9899, 0.6281], ["Ta", 0.0052, 0.3469, 0.9419], ["O", 0.1546, 0.8174, 0.6278], ["Ta", 0.6301, 0.6325, 0.7367], ["O", 0.9288, 0.2115, 0.9103], ["O", 0.5072, 0.5078, 0.6285], ["O", 0.1616, 0.1656, 0.7345], ["Ta", 0.3121, 0.3437, 0.7181], ["Ta", 0.2989, 0.8149, 0.9379], ["Ta", 0.5473, 0.3564, 0.7814], ["O", 0.0321, 0.1862, 0.7912], ["Ta", 0.0184, 0.6532, 0.6527], ["O", 0.0494, 0.4342, 0.8695], ["La", 0.442, 0.5941, 0.9271], ["O", 0.3209, 0.6695, 0.9641], ["O", 0.1785, 0.4171, 0.9183], ["O", 0.7796, 0.8171, 0.7256], ["O", 0.0441, 0.9018, 0.7506], ["O", 0.9988, 0.6326, 0.742], ["O", 0.6595, 0.8361, 0.9615], ["O", 0.6905, 0.5338, 0.7104], ["O", 0.1594, 0.7658, 0.8595], ["O", 0.3292, 0.4586, 0.8768], ["O", 0.2854, 0.926, 0.798], ["La", 0.8103, 0.2981, 0.8456], ["O", 0.8309, 0.6561, 0.965], ["O", 0.9065, 0.4322, 0.9163], ["O", 0.5435, 0.9104, 0.8292], ["O", 0.4204, 0.2533, 0.7142], ["O", 0.5138, 0.1921, 0.7634], ["O", 0.3053, 0.4938, 0.8076], ["O", 0.4789, 0.9822, 0.9624], ["O", 0.5109, 0.7974, 0.6762], ["O", 0.5296, 0.7108, 0.7643], ["O", 0.1147, 0.1343, 0.9026], ["O", 0.6835, 0.8682, 0.8823], ["O", 0.9275, 0.6727, 0.9091], ["O", 0.1709, 0.8208, 0.9672], ["Ta", 0.6506, 0.8343, 0.8442], ["Ta", 0.9107, 0.2427, 0.7681], ["O", 0.6664, 0.3314, 0.6275], ["O", 0.2023, 0.4234, 0.7437], ["O", 0.4485, 0.4399, 0.7587], ["O", 0.5295, 0.3892, 0.8574], ["O", 0.1017, 0.9807, 0.8334], ["Ta", 0.8937, 0.5225, 0.78], ["La", 0.7089, 0.1985, 0.6571], ["La", 0.6482, 0.6739, 0.6598], ["O", 0.6788, 0.2884, 0.705], ["O", 0.4915, 0.5022, 0.9642], ["O", 0.1554, 0.3113, 0.6268], ["O", 0.4493, 0.0217, 0.6823], ["O", 0.9243, 0.4485, 0.6786], ["Ta", 0.1943, 0.0767, 0.9337], ["O", 0.4567, 0.8251, 0.9162], ["O", 0.3744, 0.2268, 0.9132], ["O", 0.3405, 0.69, 0.6268], ["Ta", 0.3862, 0.8301, 0.6568], ["O", 0.1885, 0.2575, 0.8454], ["O", 0.0246, 0.033, 0.6849], ["O", 0.0338, 0.0072, 0.962], ["O", 0.0192, 0.7029, 0.795], ["O", 0.0092, 0.0115, 0.6268], ["O", 0.1402, 0.3264, 0.9669]]}, "definitions": "The barrier for holes is the channel's valence edge less the insulator's, and that for electrons is the insulator's conduction edge less the channel's. By our own rule, the glass's valence edge passes over one filled level for every 20 anions, which in oxides usually puts it 0.2 to 0.7 eV under the highest, and with nitrogen can put it further. Its conduction edge passes over up to as many empty levels that are spread over fewer than ten atoms.", "run_times": ["r²SCAN and HSE06 on the channel's crystal (8 atoms): 8 s on 16 vCPUs (Intel Xeon).", "melt, quench and vibrations of the glass with PET-MAD, 6 runs (99 atoms): 1,501 to 2,446 s each on 4 vCPUs (AMD EPYC).", "r²SCAN relaxation of the glass in the DFT code, 6 runs (99 atoms): 170 to 598 s each on 16 vCPUs (AMD EPYC, Intel Xeon).", "levels of the glass in the DFT code, once with HSE06 and twice with dielectric-dependent PBE0, 6 runs (99 atoms): 294 to 474 s each on 16 vCPUs (AMD EPYC, Intel Xeon).", "melt and quench of the insulator on the channel with PET-MAD, 10 runs (279 atoms): 674 to 2,924 s each on 16 vCPUs (AMD EPYC, Intel Xeon).", "r²SCAN relaxation of the stack in the DFT code, 10 runs (375 atoms): 217 to 398 s each on 16 vCPUs (AMD EPYC, Intel Xeon)."]}